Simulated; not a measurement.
{"formula": "HgZnS2", "space_group": "Pmn2_1", "property": "large polarons", "method": {"name": "r²SCAN, by Fröhlich's model and Feynman's solution of it, from the band masses, the Born charges and the vibrations at Γ", "program": "dft", "known_error": "In our tests on six simple semiconductors and halides, the electrons' coupling lay within 20% of the value that follows from measurements in five (listed by Devreese, arXiv:cond-mat/0004497) and was half of it in CuCl (whose measured phonon we took from memory), and holes, edges of d or f bands and compounds of Pb, Bi or Po weren't tested."}, "notes": ["Spin–orbit coupling is left out. Where an edge is made of the levels of Hg, other than s levels, it can change that carrier's mass severalfold, and the other values change with the mass.", "Masses are in electron masses, at the polar phonons' energy from each band edge, and α is the Fröhlich coupling. The model leaves out short-range forces, which can trap a carrier whatever its α."], "caution": "Some of these results are doubtful; see the notes after them.", "structure": {"cell": {"a": 3.959, "b": 8.032, "c": 5.66}, "sites": [["Hg", "2a", 0, 0.1402, 0], ["Zn", "2a", 0, 0.6165, 0.0062], ["S", "2a", 0, 0.3956, 0.7342], ["S", "2a", 0, 0.8606, 0.7869]], "relaxed_in": "r²SCAN", "starting_structure": "a calculated one from the Alexandria database"}, "values": {"electron_frohlich_coupling": 0.547, "electron_polaron_binding_meV": 15, "electron_polaron_mass_m_e": 0.13, "hole_frohlich_coupling": 1.32, "hole_polaron_binding_meV": 38, "hole_polaron_mass_m_e": null, "mean_longitudinal_polar_phonon_meV": 27}, "ground_state": {"method": "r²SCAN", "program": "dft", "energy_above_hull_meV_per_atom": 31, "magnetic_order": "none"}, "notes_on_the_results": {"notes": ["ε∞ is 7.09 and ε₀ is 13.9, and 1/ε∞ − 1/ε₀, as a mean over directions, is 0.0692. The longitudinal polar modes that screen most lie between 10 and 38 meV. One mean stands for them only roughly.", "Electrons, at Γ: the conductivity mass is 0.12, and α uses ⟨√m⟩² = 0.11. Summed over the polar modes, α is 0.55, and with a mean phonon of 27 meV the length √(ħ/2mω) is 34.8 Å. The polaron is bound by 15.1 meV, and its mass is 0.13.", "Holes, at Γ: the conductivity mass is 0.56, and α uses ⟨√m⟩² = 0.75. Summed over the polar modes, α is 1.32, and with a mean phonon of 28 meV the length √(ħ/2mω) is 13.4 Å. The polaron is bound by 38.1 meV, and its mass is 0.85. With the band's anisotropy, the coupling adds to the polaron's mass, to first order, as α = 2.24 would in a round band. By direction and band, the masses run from about 0.12 to 23 or more, so one mass stands for them only roughly. The band is no ellipsoid, and by a rough estimate its warping could change the polaron's mass by over a fifth. So the polaron's mass counts as no value. At 0.39 Å⁻¹ from this edge the band is still within 0.03 eV of it, so these carriers' values are rough.", "Each band within 0.12 eV of an edge is calculated out to 0.4 Å⁻¹ from it, and interpolated smoothly between the calculated directions. The conductivity mass is from the carriers' mean squared speed in those bands, by Boltzmann's weights. Their kT is set to two fifths of the phonons' energy, so that a parabolic band's current would be carried at that energy.", "For the coupling and the range of masses, a band is taken as a parabola in each direction, which understates α and the polaron's mass where it flattens further out. Where it doesn't reach the phonons' energy, the parabola is fitted where it comes nearest to that, and is rough. In the coupling, a split-off band counts by its Boltzmann factor at 300 K, or is left out if it's over 0.04 eV away and flat in some direction. A polaron's mass is the conductivity mass times the factor that Feynman's whole solution gives for the ellipsoid that best fits its band.", "With so narrow a calculated gap, ε∞ and a light band's mass can be far off, and the polarons' values with them.", "The remaining notes are on the crystal's structure and ground state.", "Without spin–orbit coupling, a narrow gap in r²SCAN of a compound of Sb, Te, Hg or Tl can be too wide as well as too narrow."]}, "run_times": {"this_property": ["r²SCAN DFPT Γ-point phonons, permittivity and Born charges with their ground state (8 atoms, 120 k-points, 350-point k-mesh for the density and further k-points of its own for the field's response): 67 s on 16 vCPUs (AMD EPYC).", "r²SCAN single point with band energies (8 atoms, 120 k-points, bands at 56 k-points): 21 s on 4 vCPUs (AMD EPYC).", "r²SCAN single point with band energies (8 atoms, 120 k-points, bands at 169 k-points): 38 s on 4 vCPUs (Intel Xeon).", "Together these used 22 vCPU-minutes."]}}